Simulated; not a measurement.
{"material": "TaAl₃ on 6H-SiC(0001)", "family": "contacts to silicon carbide", "design": {"semiconductor": "6H-SiC", "face": "(0001)", "contact": "TaAl3"}, "name": "TaAl₃ on 6H-SiC(0001)", "semiconductor": "6H-SiC", "semiconductor_face": "(0001)", "contact": "TaAl3", "contact_structure": "relaxed from COD 4312726", "contact_space_group": "I4/mmm", "spin": "none, so any magnetic order is left out", "terminating_element": null, "segregated_element": null, "method": "Periodic cells of alternating semiconductor and contact, each with two interfaces and its own orientation of the contact, which takes the strain. The learned potential PET-MAD chose each cell's endings and arrangement. Our DFT code then relaxed all but the semiconductor's middle in r²SCAN (PAW, 480 eV). A barrier joins r²SCAN's Fermi level to the bulk's HSE06 band edges through the electrostatic potential in that middle, with spin–orbit coupling in the valence edge. It is the named face's, and the interface energy is the mean of that face's and the opposite one's. The interface energy is against the bulk semiconductor and the strained contact, whose strain energy is the learned potential's, at the chemical potentials given, which are in the middle of any range that is left free, and against the pure element for any added atoms. That with no reservoir has each cell at the potentials that favour it least, of those that the two crystals allow. A relaxation has settled once its forces are under 0.12 eV/Å and the next step promises under 0.03 eV, or once they are under 0.35 eV/Å and two steps have gained under 0.03 eV.", "check_against_measurements": {"summary": "This method failed its comparison with measurements on such contacts. Against 8 published barriers of cleanly laid or reacted contacts on bare 6H-SiC, it was 0.39 eV off (root mean square), and 0.18 eV too high on average. Seven more, on oxygen-covered 3C-SiC, were 0.71 eV too low. Over all 15, the difference between two contacts was 0.51 eV off, which is worse than the 0.41 eV of predicting none, and had the right sign in only 12 of 23 pairs that differ by 0.2 eV or more. Most compounds, and interface energies, are unchecked. The calculated gaps are 0.11 to 0.14 eV under the measured ones in Hara's thesis (Kyoto University). So these values are this method's, and aren't known to be a real contact's.", "properties": {}}, "notes": ["with one cell, the barrier is that of the arrangement found, and another search could give a different one", "on this polar face the barrier is rough, as the potential's slope in the semiconductor's middle is followed in a straight line to the face", "every interface is clean and at 0 K; the search lets the outer 3 to 4 Å of each crystal mix, which for a reactive metal can take up most or all of the contact, as that may be only 11 Å thick", "the search is short and can miss the lowest arrangement, and the barriers have no image lowering or band bending", "the k-mesh is shifted to leave out the zone's centre, so states at a band's very edge aren't sampled; a negative barrier means that the Fermi level lies in the band, and its size is rough", "VASP supplied the band edges' small steps from the k-mesh to the true extrema, and the spin–orbit shift", "the search could add or remove outer atoms, so the element that meets the contact needn't be the one that usually ends this face"], "electron_barrier_eV": 1.23, "hole_barrier_eV": 1.68, "hse06_band_gap_eV": 2.91, "interface_energy_J_per_m2": 1.68, "interface_energy_with_no_reservoir_J_per_m2": 1.92, "values_are": "means over the cells", "cells_without_a_result": 0, "barrier_standard_error_eV": 0.27, "barrier_standard_error_is": "from the 0.27 eV by which such a contact's cells usually scatter", "chemical_potentials_against_the_elements_eV": {"Si": -0.36, "C": -0.36, "Ta": -0.74, "Al": -0.25}, "cells": [{"contact_face": "(001)", "contact_strains_percent": [2.1, -1.8], "area_angstrom2": 73.8, "formula": "C81Al54Si81Ta15", "electron_barrier_eV": 1.23, "hole_barrier_eV": 1.68, "interface_energy_J_per_m2": 1.68, "rough_electron_barrier_at_the_opposite_face_eV": 1.89, "k_mesh": [6, 2, 1], "largest_force_eV_per_angstrom": 0.061, "relaxation_settled": true, "thickest_mixed_layer_angstrom": 0.0, "contact_atoms": 69, "contact_atoms_over_3.6_angstrom_from_the_semiconductors": 50, "structure_from_the_learned_potential": {"lattice_angstrom": [[0.0, 5.329, 0.0], [-13.845, -2.664, 0.0], [-4.757, 0.808, 37.821]], "species": ["Ta", "Ta", "Al", "Al", "Al", "Al", "Al", "Ta", "Ta", "Ta", "Al", "Al", "Al", "Al", "Al", "Al", "Al", "Al", "Al", "C", "C", "C", "C", "C", "C", "C", "C", "C", "Si", "Si", "Si", "Si", "Si", "Si", "Si", "Si", "Si", "C", "C", "C", "C", "C", "C", "C", "C", "C", "Si", "Si", "Si", "Si", "Si", "Si", "Si", "Si", "Si", "C", "C", "C", "C", "C", "C", "C", "C", "C", "Si", "Si", "Si", "Si", "Si", "Si", "Si", "Si", "Si", "C", "C", "C", "C", "C", "C", "C", "C", "C", "Si", "Si", "Si", "Si", "Si", "Si", "Si", "Si", "Si", "C", "C", "C", "C", "C", "C", "C", "C", "C", "Si", "Si", "Si", "Si", "Si", "Si", "Si", "Si", "Si", "C", "C", "C", "C", "C", "C", "C", "C", "C", "Si", "Si", "Si", "Si", "Si", "Si", "Si", "Si", "Si", "C", "C", "C", "C", "C", "C", "C", "C", "C", "Si", "Si", "Si", "Si", "Si", "Si", "Si", "Si", "Si", "C", "C", "C", "C", "C", "C", "C", "C", "C", "Si", "Si", "Si", "Si", "Si", "Si", "Si", "Si", "Si", "C", "C", "C", "C", "C", "C", "C", "C", "C", "Si", "Si", "Si", "Si", "Si", "Si", "Si", "Si", "Si", "Al", "Al", "Al", "Al", "Al", "Al", "Al", "Al", "Al", "Al", "Al", "Al", "Al", "Al", "Al", "Ta", "Ta", "Ta", "Ta", "Ta", "Al", "Al", "Al", "Al", "Al", "Al", "Al", "Al", "Al", "Al", "Ta", "Ta", "Ta", "Ta", "Ta", "Al", "Al", "Al", "Al", "Al", "Al", "Al", "Al", "Al", "Al", "Al", "Al", "Al", "Al", "Al"], "cartesian_positions_angstrom": [[-10.908, -0.545, -14.479], [-13.712, 2.285, -14.475], [-13.63, -0.388, -14.429], [-8.178, -0.482, -14.397], [-10.989, 2.126, -14.402], [-2.6, -0.451, -14.397], [-5.38, 2.195, -14.38], [-2.574, 2.21, -14.392], [-8.192, 2.186, -14.388], [-5.391, -0.47, -14.362], [-12.315, -1.763, -12.42], [-9.433, 3.491, -12.376], [-1.345, 0.888, -12.376], [-4.237, 0.885, -12.341], [-6.526, 3.49, -12.338], [-3.593, 3.54, -12.321], [-7.185, 0.832, -12.316], [-0.504, 3.586, -12.314], [-10.229, 0.778, -12.307], [-12.307, -1.773, -10.42], [-10.725, 0.886, -10.393], [-0.041, 3.544, -10.389], [-9.234, -1.778, -10.376], [-1.535, 0.886, -10.374], [-3.124, 3.56, -10.369], [-4.59, 0.895, -10.363], [-7.647, 0.877, -10.362], [-6.182, 3.546, -10.358], [-12.306, 1.768, -9.847], [-10.77, -0.894, -9.782], [-13.846, -0.893, -9.782], [-9.198, 1.778, -9.768], [-1.574, 4.447, -9.766], [-3.068, 1.784, -9.761], [-4.645, -0.878, -9.756], [-7.704, -0.889, -9.755], [-6.128, 1.781, -9.749], [-12.309, 1.771, -7.917], [-10.774, -0.891, -7.882], [-13.842, -0.89, -7.88], [-9.22, 1.774, -7.87], [-1.548, 4.44, -7.869], [-3.071, 1.779, -7.863], [-4.627, -0.886, -7.859], [-6.146, 1.776, -7.853], [-7.699, -0.889, -7.857], [-10.773, 2.658, -7.26], [-13.842, 2.661, -7.258], [-12.308, 0.002, -7.256], [-9.238, -0.003, -7.24], [-1.534, 2.663, -7.24], [-3.082, 0.001, -7.236], [-4.611, 2.666, -7.232], [-7.689, 2.665, -7.232], [-6.16, 0.0, -7.229], [-12.308, 0.002, -5.353], [-9.235, -0.001, -5.343], [-10.772, 2.663, -5.355], [-6.156, 0.0, -5.335], [-7.694, 2.664, -5.337], [-3.078, 0.001, -5.34], [-4.614, 2.665, -5.336], [0.002, -0.001, -5.353], [-1.536, 2.664, -5.343], [0.002, 1.775, -4.727], [-10.772, -0.89, -4.727], [-12.307, 1.775, -4.727], [-7.696, -0.888, -4.721], [-9.235, 1.776, -4.724], [-4.615, 4.442, -4.72], [-6.155, 1.777, -4.72], [-1.536, 4.442, -4.725], [-3.075, 1.777, -4.721], [0.0, 1.776, -2.831], [-10.768, -0.888, -2.831], [-12.307, 1.776, -2.831], [-7.692, -0.888, -2.831], [-9.23, 1.776, -2.831], [-4.615, 4.441, -2.831], [-6.153, 1.776, -2.831], [-1.538, 4.441, -2.831], [-3.077, 1.776, -2.831], [-1.538, 0.888, -2.204], [-12.307, -1.776, -2.204], [0.0, 3.553, -2.204], [-9.23, -1.776, -2.204], [-10.768, 0.888, -2.204], [-6.153, 3.553, -2.204], [-7.692, 0.888, -2.204], [-3.077, 3.553, -2.204], [-4.615, 0.888, -2.204], [-1.538, 0.888, -0.317], [-12.307, -1.776, -0.317], [0.0, 3.553, -0.317], [-9.23, -1.776, -0.317], [-10.768, 0.888, -0.317], [-6.153, 3.553, -0.317], [-7.692, 0.888, -0.317], [-3.077, 3.553, -0.317], [-4.615, 0.888, -0.317], [-12.307, 0.0, 0.314], [-9.23, 0.0, 0.314], [-10.768, 2.664, 0.314], [-6.153, 0.0, 0.314], [-7.692, 2.664, 0.314], [-3.077, 0.0, 0.314], [-4.615, 2.664, 0.314], [0.0, 0.0, 0.314], [-1.538, 2.664, 0.314], [-12.307, 0.0, 2.206], [-9.23, 0.0, 2.206], [-10.768, 2.664, 2.206], [-6.153, 0.0, 2.206], [-7.692, 2.664, 2.206], [-3.077, 0.0, 2.206], [-4.615, 2.664, 2.206], [0.0, 0.0, 2.206], [-1.538, 2.664, 2.206], [-1.538, 0.888, 2.831], [-12.307, -1.776, 2.831], [0.0, 3.553, 2.831], [-9.23, -1.776, 2.831], [-10.768, 0.888, 2.831], [-6.153, 3.553, 2.831], [-7.692, 0.888, 2.831], [-3.077, 3.553, 2.831], [-4.615, 0.888, 2.831], [-1.538, 0.889, 4.72], [-12.307, -1.775, 4.72], [-0.0, 3.554, 4.721], [-9.229, -1.776, 4.722], [-10.767, 0.889, 4.721], [-6.154, 3.553, 4.722], [-7.691, 0.888, 4.721], [-3.076, 3.553, 4.722], [-4.615, 0.888, 4.72], [-0.001, 1.776, 5.347], [-10.768, -0.887, 5.347], [-12.306, 1.777, 5.346], [-7.692, -0.887, 5.349], [-9.229, 1.776, 5.347], [-4.615, 4.442, 5.348], [-6.153, 1.776, 5.347], [-1.538, 4.442, 5.348], [-3.077, 1.776, 5.347], [-12.305, 1.779, 7.236], [-10.771, -0.885, 7.237], [-3.078, 1.777, 7.238], [-6.153, 1.777, 7.238], [-13.849, -0.887, 7.238], [-9.227, 1.777, 7.239], [-4.616, 4.444, 7.24], [-1.537, 4.443, 7.242], [-7.694, -0.886, 7.243], [-4.616, 2.668, 7.864], [-10.764, 2.666, 7.864], [-12.312, 0.002, 7.864], [-1.542, 2.668, 7.866], [-7.689, 2.667, 7.867], [-6.154, 0.001, 7.873], [-3.076, 0.001, 7.871], [-9.234, 0.001, 7.872], [-13.841, 2.666, 7.87], [-4.617, 2.663, 9.756], [-10.752, 2.662, 9.756], [-12.327, -0.001, 9.757], [-1.553, 2.665, 9.768], [-7.681, 2.664, 9.77], [-3.073, -0.003, 9.774], [-6.158, -0.003, 9.778], [-13.831, 2.663, 9.775], [-9.247, -0.002, 9.779], [-0.015, 1.777, 10.403], [-3.091, 1.777, 10.403], [-9.219, 1.778, 10.406], [-10.798, -0.902, 10.408], [-6.142, 1.777, 10.405], [-12.282, 1.763, 10.408], [-7.7, -0.895, 10.419], [-1.529, 4.435, 10.418], [-4.614, 4.417, 10.424], [-3.26, 4.328, 12.858], [-5.958, -0.997, 12.864], [-8.669, -0.968, 12.872], [-0.54, 4.354, 12.866], [-11.619, 1.645, 12.884], [-11.429, -1.02, 12.888], [-0.381, 1.702, 12.895], [-8.818, 1.708, 12.898], [-6.012, 1.676, 12.91], [-3.188, 1.672, 12.908], [-4.605, 3.009, 14.891], [-1.84, 0.346, 14.898], [-7.371, 0.352, 14.904], [-12.91, 0.339, 14.904], [-10.142, 3.007, 14.909], [-12.92, -2.325, 14.934], [-10.131, 0.343, 14.939], [-4.607, 0.345, 14.934], [-7.373, 3.016, 14.953], [-1.837, 3.01, 14.946], [-0.45, 1.665, 17.06], [-11.522, 1.676, 17.066], [-5.991, 1.683, 17.061], [-3.22, 4.34, 17.054], [-8.761, -0.991, 17.073], [-0.445, 4.33, 17.061], [-11.527, -0.987, 17.066], [-5.992, -0.983, 17.062], [-3.221, 1.678, 17.053], [-8.756, 1.673, 17.071], [-4.606, 3.02, 19.153], [-1.833, 0.333, 19.152], [-10.144, 3.007, 19.191], [-7.379, 0.351, 19.177], [-12.904, 0.336, 19.175], [-1.832, 2.998, 19.16], [-12.91, -2.329, 19.181], [-7.376, 3.016, 19.182], [-4.608, 0.354, 19.159], [-10.142, 0.343, 19.192], [-3.218, 1.675, 21.24], [-0.452, 4.308, 21.28], [-8.752, 1.673, 21.309], [-5.987, -0.958, 21.278], [-11.533, -0.993, 21.31], [-3.217, 4.343, 21.256], [-0.456, 1.642, 21.27], [-8.756, -0.994, 21.311], [-5.982, 1.707, 21.269], [-11.527, 1.675, 21.311]]}, "structure_relaxed_in_r2scan": {"lattice_angstrom": [[0.0, 5.329, 0.0], [-13.845, -2.664, 0.0], [-4.745, 0.827, 37.912]], "species": ["Ta", "Ta", "Al", "Al", "Al", "Al", "Al", "Ta", "Ta", "Ta", "Al", "Al", "Al", "Al", "Al", "Al", "Al", "Al", "Al", "C", "C", "C", "C", "C", "C", "C", "C", "C", "Si", "Si", "Si", "Si", "Si", "Si", "Si", "Si", "Si", "C", "C", "C", "C", "C", "C", "C", "C", "C", "Si", "Si", "Si", "Si", "Si", "Si", "Si", "Si", "Si", "C", "C", "C", "C", "C", "C", "C", "C", "C", "Si", "Si", "Si", "Si", "Si", "Si", "Si", "Si", "Si", "C", "C", "C", "C", "C", "C", "C", "C", "C", "Si", "Si", "Si", "Si", "Si", "Si", "Si", "Si", "Si", "C", "C", "C", "C", "C", "C", "C", "C", "C", "Si", "Si", "Si", "Si", "Si", "Si", "Si", "Si", "Si", "C", "C", "C", "C", "C", "C", "C", "C", "C", "Si", "Si", "Si", "Si", "Si", "Si", "Si", "Si", "Si", "C", "C", "C", "C", "C", "C", "C", "C", "C", "Si", "Si", "Si", "Si", "Si", "Si", "Si", "Si", "Si", "C", "C", "C", "C", "C", "C", "C", "C", "C", "Si", "Si", "Si", "Si", "Si", "Si", "Si", "Si", "Si", "C", "C", "C", "C", "C", "C", "C", "C", "C", "Si", "Si", "Si", "Si", "Si", "Si", "Si", "Si", "Si", "Al", "Al", "Al", "Al", "Al", "Al", "Al", "Al", "Al", "Al", "Al", "Al", "Al", "Al", "Al", "Ta", "Ta", "Ta", "Ta", "Ta", "Al", "Al", "Al", "Al", "Al", "Al", "Al", "Al", "Al", "Al", "Ta", "Ta", "Ta", "Ta", "Ta", "Al", "Al", "Al", "Al", "Al", "Al", "Al", "Al", "Al", "Al", "Al", "Al", "Al", "Al", "Al"], "cartesian_positions_angstrom": [[-10.918, -0.559, -14.478], [-13.722, 2.284, -14.476], [-13.679, -0.395, -14.428], [-8.174, -0.475, -14.35], [-10.972, 2.12, -14.42], [-2.62, -0.486, -14.353], [-5.402, 2.186, -14.327], [-2.627, 2.174, -14.429], [-8.185, 2.193, -14.417], [-5.397, -0.479, -14.396], [-12.323, -1.763, -12.403], [-9.408, 3.456, -12.357], [-1.368, 0.946, -12.362], [-4.285, 0.815, -12.32], [-6.499, 3.554, -12.316], [-3.556, 3.457, -12.3], [-7.222, 0.901, -12.3], [-0.348, 3.654, -12.281], [-10.326, 0.737, -12.294], [-12.305, -1.767, -10.41], [-10.732, 0.894, -10.378], [-0.027, 3.546, -10.362], [-9.237, -1.772, -10.372], [-1.531, 0.888, -10.375], [-3.116, 3.559, -10.364], [-4.59, 0.892, -10.353], [-7.65, 0.879, -10.358], [-6.179, 3.546, -10.352], [-12.301, 1.782, -9.817], [-10.77, -0.891, -9.773], [-13.843, -0.894, -9.773], [-9.201, 1.782, -9.764], [-1.566, 4.448, -9.763], [-3.065, 1.78, -9.755], [-4.638, -0.882, -9.748], [-7.701, -0.888, -9.751], [-6.131, 1.78, -9.744], [-12.304, 1.773, -7.902], [-10.771, -0.887, -7.876], [-13.841, -0.891, -7.875], [-9.218, 1.776, -7.87], [-1.548, 4.44, -7.87], [-3.069, 1.78, -7.86], [-4.625, -0.886, -7.856], [-6.144, 1.777, -7.854], [-7.698, -0.888, -7.858], [-10.768, 2.662, -7.255], [-13.843, 2.661, -7.255], [-12.307, 0.002, -7.252], [-9.233, -0.0, -7.24], [-1.532, 2.664, -7.24], [-3.08, 0.002, -7.236], [-4.61, 2.666, -7.231], [-7.687, 2.666, -7.234], [-6.159, 0.001, -7.23], [-12.306, 0.002, -5.35], [-9.232, 0.0, -5.343], [-10.769, 2.663, -5.352], [-6.155, 0.0, -5.336], [-7.691, 2.665, -5.339], [-3.077, 0.0, -5.34], [-4.613, 2.665, -5.337], [0.002, -0.001, -5.352], [-1.536, 2.664, -5.343], [0.002, 1.776, -4.725], [-10.77, -0.889, -4.725], [-12.306, 1.776, -4.725], [-7.693, -0.888, -4.72], [-9.231, 1.776, -4.723], [-4.615, 4.442, -4.719], [-6.153, 1.777, -4.719], [-1.536, 4.441, -4.724], [-3.075, 1.777, -4.72], [0.0, 1.776, -2.831], [-10.768, -0.888, -2.831], [-12.307, 1.776, -2.831], [-7.692, -0.888, -2.831], [-9.23, 1.776, -2.831], [-4.615, 4.441, -2.831], [-6.153, 1.776, -2.831], [-1.538, 4.441, -2.831], [-3.077, 1.776, -2.831], [-1.538, 0.888, -2.204], [-12.307, -1.776, -2.204], [0.0, 3.553, -2.204], [-9.23, -1.776, -2.204], [-10.768, 0.888, -2.204], [-6.153, 3.553, -2.204], [-7.692, 0.888, -2.204], [-3.077, 3.553, -2.204], [-4.615, 0.888, -2.204], [-1.538, 0.888, -0.317], [-12.307, -1.776, -0.317], [0.0, 3.553, -0.317], [-9.23, -1.776, -0.317], [-10.768, 0.888, -0.317], [-6.153, 3.553, -0.317], [-7.692, 0.888, -0.317], [-3.077, 3.553, -0.317], [-4.615, 0.888, -0.317], [-12.307, 0.0, 0.314], [-9.23, 0.0, 0.314], [-10.768, 2.664, 0.314], [-6.153, 0.0, 0.314], [-7.692, 2.664, 0.314], [-3.077, 0.0, 0.314], [-4.615, 2.664, 0.314], [0.0, 0.0, 0.314], [-1.538, 2.664, 0.314], [-12.307, 0.0, 2.206], [-9.23, 0.0, 2.206], [-10.768, 2.664, 2.206], [-6.153, 0.0, 2.206], [-7.692, 2.664, 2.206], [-3.077, 0.0, 2.206], [-4.615, 2.664, 2.206], [0.0, 0.0, 2.206], [-1.538, 2.664, 2.206], [-1.538, 0.888, 2.831], [-12.307, -1.776, 2.831], [0.0, 3.553, 2.831], [-9.23, -1.776, 2.831], [-10.768, 0.888, 2.831], [-6.153, 3.553, 2.831], [-7.692, 0.888, 2.831], [-3.077, 3.553, 2.831], [-4.615, 0.888, 2.831], [-1.54, 0.886, 4.72], [-12.307, -1.776, 4.718], [-0.0, 3.552, 4.72], [-9.228, -1.777, 4.72], [-10.766, 0.888, 4.718], [-6.152, 3.551, 4.725], [-7.689, 0.886, 4.72], [-3.077, 3.551, 4.725], [-4.614, 0.886, 4.722], [-0.002, 1.775, 5.341], [-10.768, -0.888, 5.339], [-12.305, 1.776, 5.339], [-7.691, -0.889, 5.347], [-9.226, 1.774, 5.341], [-4.614, 4.441, 5.351], [-6.151, 1.773, 5.348], [-1.537, 4.44, 5.346], [-3.077, 1.773, 5.347], [-12.299, 1.776, 7.226], [-10.773, -0.888, 7.226], [-3.078, 1.771, 7.239], [-6.149, 1.771, 7.24], [-13.85, -0.89, 7.229], [-9.221, 1.774, 7.229], [-4.613, 4.441, 7.248], [-1.533, 4.44, 7.24], [-7.694, -0.889, 7.241], [-4.613, 2.661, 7.868], [-10.757, 2.663, 7.851], [-12.314, -0.001, 7.851], [-1.542, 2.662, 7.862], [-7.685, 2.662, 7.863], [-6.156, -0.005, 7.878], [-3.07, -0.004, 7.876], [-9.24, -0.002, 7.859], [-13.832, 2.663, 7.858], [-4.612, 2.652, 9.759], [-10.741, 2.657, 9.74], [-12.329, -0.008, 9.74], [-1.549, 2.656, 9.76], [-7.675, 2.656, 9.761], [-3.059, -0.012, 9.792], [-6.164, -0.014, 9.796], [-13.811, 2.658, 9.76], [-9.259, -0.007, 9.762], [-0.016, 1.771, 10.394], [-3.084, 1.774, 10.41], [-9.209, 1.771, 10.395], [-10.809, -0.91, 10.388], [-6.14, 1.773, 10.412], [-12.261, 1.755, 10.389], [-7.731, -0.905, 10.412], [-1.495, 4.425, 10.408], [-4.609, 4.403, 10.431], [-3.292, 4.36, 12.888], [-5.931, -0.967, 12.894], [-8.612, -0.991, 12.866], [-0.608, 4.339, 12.862], [-11.684, 1.691, 12.86], [-11.378, -0.975, 12.861], [-0.36, 1.691, 12.885], [-8.86, 1.69, 12.887], [-6.035, 1.696, 12.914], [-3.188, 1.694, 12.913], [-4.61, 3.03, 14.936], [-1.847, 0.348, 14.935], [-7.373, 0.349, 14.937], [-12.913, 0.353, 14.916], [-10.149, 3.016, 14.917], [-12.926, -2.314, 14.943], [-10.138, 0.352, 14.95], [-4.61, 0.357, 14.988], [-7.378, 3.019, 14.976], [-1.842, 3.017, 14.97], [-0.45, 1.679, 17.097], [-11.534, 1.686, 17.096], [-5.996, 1.688, 17.109], [-3.227, 4.352, 17.113], [-8.759, -0.981, 17.106], [-0.457, 4.344, 17.102], [-11.526, -0.977, 17.098], [-5.992, -0.976, 17.117], [-3.223, 1.685, 17.105], [-8.766, 1.684, 17.102], [-4.613, 3.018, 19.214], [-1.831, 0.351, 19.211], [-10.151, 3.015, 19.228], [-7.386, 0.359, 19.225], [-12.905, 0.345, 19.218], [-1.835, 3.015, 19.234], [-12.912, -2.32, 19.237], [-7.383, 3.023, 19.241], [-4.609, 0.353, 19.239], [-10.146, 0.35, 19.242], [-3.221, 1.686, 21.334], [-0.456, 4.316, 21.356], [-8.769, 1.672, 21.372], [-5.991, -0.948, 21.359], [-11.524, -0.973, 21.372], [-3.221, 4.352, 21.353], [-0.446, 1.66, 21.349], [-8.755, -0.996, 21.374], [-6.001, 1.706, 21.346], [-11.538, 1.695, 21.374]]}}], "notes_on_the_results": {"notes": ["the search could add or remove atoms at the chemical potentials given, as if from a reservoir, and the interface energy includes what that gained; had the two crystals been their only source, with pure elements left over, the same cells would give 1.92 J/m², or less if those elements reacted in turn"]}, "run_times": ["structure search with the learned potential PET-MAD, 2 runs (123 to 231 atoms): 530 to 820 s each on 16 vCPUs (Intel Xeon).", "r²SCAN relaxation in our DFT code (231 atoms): 308 s on 16 vCPUs (AMD EPYC).", "r²SCAN single point in our DFT code (231 atoms): 1,320 s on 16 vCPUs (AMD EPYC)."]}